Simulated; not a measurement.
{"formula": "SrMg2Bi2", "space_group": "P-3m1", "property": "electronic permittivity and Born charges", "method": {"name": "HSE06 perturbation theory, with the ions held, on the structure from r²SCAN+rVV10", "program": "dft", "known_error": "In our tests of HSE06 on 19 crystals without moments, the electronic permittivity was typically 2% from the measured one, and at worst 35% too low."}, "notes": ["The indices and the reflectance, at normal incidence, hold well below the gap and above the vibrations, and the polarisability is by Clausius and Mossotti's relation. A single permittivity is a mean over directions, and the single index and the reflectance follow from the mean electronic permittivity. The principal indices are listed lowest first, and the birefringence is their spread.", "Tensors have x along a and y in the plane of a and b, and a Born tensor is that of the atom at its site's listed position, with a row for each direction of the field.", "The structure's stability wasn't tested in HSE06.", "The remaining notes are on the crystal's structure and ground state.", "The ground state's two gaps alone don't show whether spin–orbit coupling has inverted the bands.", "Without spin–orbit coupling, the gap in r²SCAN+rVV10 of a compound of Pb, Bi or Po can be far wider than the real one, as it is in PbTe and Bi₂Te₃.", "With spin–orbit coupling a gap in r²SCAN+rVV10 is usually too narrow, unless the bands are inverted, so it needn't be nearer the real one than the gap without."], "caution": "Some of these results are doubtful; see the notes after them.", "structure": {"cell": {"a": 4.798, "c": 7.936}, "sites": [["Sr", "1a", 0, 0, 0], ["Mg", "2d", "1/3", "2/3", 0.3743], ["Bi", "2d", "1/3", "2/3", 0.7467]], "relaxed_in": "r²SCAN+rVV10", "starting_structure": "a calculated one from the Materials Project"}, "values": {"electronic_permittivity": 10.5, "refractive_index": 3.23, "principal_refractive_indices": [3.231, 3.235, 3.235], "birefringence": 0.005, "reflectance_below_the_gap": 0.278, "electronic_polarisability_Å3_per_formula_unit": 28.7, "electronic_permittivity_tensor": [[10.5, 0, 0], [0, 10.5, 0], [0, 0, 10.4]], "born_charges_e": [{"site": "Sr", "mean": 2.52, "tensor": [[2.27, 0, 0], [0, 2.27, 0], [0, 0, 3.02]]}, {"site": "Mg", "mean": 1.75, "tensor": [[1.85, 0, 0], [0, 1.85, 0], [0, 0, 1.56]]}, {"site": "Bi", "mean": -3.01, "tensor": [[-2.98, 0, 0], [0, -2.98, 0], [0, 0, -3.06]]}]}, "ground_state": {"method": "r²SCAN+rVV10", "program": "dft", "energy_above_hull_meV_per_atom": 0, "magnetic_order": "none"}, "notes_on_the_results": {"notes": ["Where the gap without exact exchange is narrow or closed, as it is here, HSE06's electronic permittivity can be far off.", "Spin–orbit coupling more than halves the gap in r²SCAN+rVV10, so these values, which leave it out, may be far off."]}, "run_times": {"this_property": ["HSE06 single point (5 atoms, 75 k-points): 15 s on 16 vCPUs (AMD EPYC).", "HSE06 DFPT permittivity and Born charges with their ground state (5 atoms, 75 k-points, 1,568-point k-mesh for the field's response in a reduced basis, 18-point k-mesh for the exact exchange in that response): 4.4 min on 32 vCPUs (AMD EPYC).", "Together these used 2.4 vCPU-hours."]}}